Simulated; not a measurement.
{"step": "CCHCC* → CHC* + C2*", "face": "CoAl(110)", "about": "Part of a network of reactions for the thermal atomic layer deposition of CoAl on itself. The slab was cut from the crystal at rev-vdW-DF2's lattice (a = 2.839 Å), and is 6.2 Å thick, with its lowest 50% of atoms held and Al and Co outermost. It's the face that NiAl and RhAl have lowest in rev-vdW-DF2, and its surface energy is 5% above that of CoAl's own lowest, (210), at the middle of the film's range of chemical potentials. In rev-vdW-DF2's tests of this slab with Cl, CO and an adatom, a finer k-mesh than the energies' moved an energy of adsorption by up to 0.02 eV (0.8%), a wider cell (where the site was the same) by 0.006 eV (0.3%), and more held layers by 0.04 eV (1.9%), where the percentages are of those energies' mean size. The clean slab has no moment in rev-vdW-DF2, but r²SCAN+rVV10 has a magnetic state that is 41 meV an atom lower, which isn't used.", "method": "Plane-wave PAW DFT in our DFT code. rev-vdW-DF2 made the structures and vibrations, from starts that learned potentials proposed, and r²SCAN+rVV10, optB88-vdW and RPBE are single points on those structures. optB88-vdW is close kin to rev-vdW-DF2, so their agreement shows little, and RPBE has no dispersion, so it binds large fragments too weakly. A star marks what is adsorbed. Each fragment is alone in its cell on a clean face, where a film that grows is crowded and rough. Energies are electronic, with no zero-point energy unless they say so. The slab is Al32Co32, with its lowest 32 atoms held, in a cell of 0.91 nm² by 22.5 Å, with a dipole correction. Its k-mesh is 2×2 shifted for structures and 3×3 shifted for energies, which are extrapolated from a Gaussian smearing of 0.2 eV. Each energy had a search for lower electronic states. rev-vdW-DF2's also tested for a magnet, and the other methods have spin only where it found one. Wavenumbers are with the slab held still, so by the reduced mass the stretch of a bond to one of its atoms is too low, by up to about half where that atom is much the lighter. Reactants and products are each at their lowest found, and apart, from runs that aren't among those timed here. Atoms count as bonded within 1.22 times the sum of their covalent radii plus 0.1 Å, and hollows of different stacking aren't told apart.", "search": "The learned potential PET-MAD began 18 scans and 40 guesses with the bonds half made, and refined the lowest, which it also tried at 24 other places. Another learned potential climbed from 32 copies of the lowest tops. DFT tried 1 of the lowest paths, and a lower one may exist. Moves between sites and conformers are taken to be faster than the step. One calculator jumped between all these structures, which is the likely cause of any warning on its trajectory's energy.", "known_errors": ["Against 15 barriers of small molecules on Ru, Rh, Ir and NiAl, derived from measurements (three are those of functionals that match molecular beams, one of them RPBE), the mean absolute error was 0.41 eV (46% of the mean size) in rev-vdW-DF2, 0.50 (55%) in r²SCAN+rVV10, 0.35 (39%) in optB88-vdW and 0.16 (18%) in RPBE. On average rev-vdW-DF2 put the 7 from the gas 0.56 eV (77%) too low, the 5 splittings on the surface 0.29 eV (31%) too low and the 3 recombinations 0.28 eV (22%) too high. In rev-vdW-DF2, 29 differences between them of over 0.2 eV (0.87 on average) were 58% off, and 86% had the right sign. So rev-vdW-DF2 missed our pass mark (0.2 eV and 25%, with differences under 50% off and 85% right in sign). RPBE met it. Trends between faces are barely tested. No measured case had a halogen, a precursor or a large ligand, or was on Mo or a silicide.", "A random 162 steps were searched again on PET-MAD alone, about three times as hard and from another seed. In rev-vdW-DF2 its top was over 0.1 eV lower (about 14% of a typical barrier) in 24, and that much higher in 11. Only 10 of the lower ones were converged saddles that lead to the products, and those were at most 0.5 eV lower.", "As a test of the program alone, VASP made r²SCAN+rVV10 single points on the same structures for 1099 steps of smaller fragments without spin. Its barriers differed from our DFT code's by a mean 0.004 eV (0.6% of their mean size), and by at most 0.03."], "outcome": "The top is a saddle that was converged on DFT's forces, with a negative curvature along its mode. DFT relaxations from its two sides gave the structures before and after it. Those could stop at 0.05 eV/Å, so either may be a shelf and no true minimum.", "top_above_the_reactants_eV": {"rev-vdW-DF2": 1.19, "r²SCAN+rVV10": 1.09, "optB88-vdW": 1.22, "RPBE": 1.32, "range": "0.23 eV, 19% of their mean size (0.13 eV without RPBE)"}, "reaction_energy_eV": {"rev-vdW-DF2": 0.45, "r²SCAN+rVV10": 0.42, "optB88-vdW": 0.37, "RPBE": 0.64, "range": "0.27 eV, 57% of their mean size (0.08 eV without RPBE)", "signs": "agree"}, "rates": {"about": "By transition-state theory, at kT/h over the highest in free energy of the top and the two sides, with no tunnelling, diffusion or count of equivalent paths. Where two fragments meet, a constant is per site, and is to be multiplied by both coverages. The adsorbate's atoms vibrate harmonically on a rigid slab, with imaginary modes and those under 50 cm⁻¹ raised to that, which understates the entropy of what is loosely bound.", "°C": [200, 300, 400], "forward": {"rev-vdW-DF2_zero_point_change_to_the_top_eV": -0.05, "rev-vdW-DF2_prefactor_over_the_top_at_300_°C_per_s": "1.8e+12", "log10_rate_constant_per_s": {"rev-vdW-DF2": [0.2, 2.3, 3.8], "r²SCAN+rVV10": [1.2, 3.2, 4.5], "optB88-vdW": [-0.2, 2.0, 3.6], "RPBE": [-1.2, 1.2, 2.8], "range": [2.4, 2.0, 1.7], "range_without_RPBE": [1.4, 1.2, 0.9]}}, "backward": {"rev-vdW-DF2_zero_point_change_to_the_top_eV": -0.02, "rev-vdW-DF2_prefactor_over_the_top_at_300_°C_per_s": "4.4e+12", "log10_rate_constant_per_s": {"rev-vdW-DF2": [4.9, 6.3, 7.3], "r²SCAN+rVV10": [5.7, 6.9, 7.8], "optB88-vdW": [3.7, 5.3, 6.4], "RPBE": [5.6, 6.8, 7.7], "range": [2.0, 1.6, 1.4], "range_without_RPBE": [2.0, 1.6, 1.4]}}}, "in_rev-vdW-DF2": {"apart": {"CCHCC*": "C to 1 Al and 2 Co (×2); C to 1 Co", "CHC*": "C to 1 Al and 2 Co (×2)", "C2*": "C to 1 Al and 2 Co (×2)"}, "along_the_path": {"before": {"eV_against_the_top_on_the_structures_mesh": -0.76, "parting_C2–C3_Å": 1.49, "bonded": "C to 1 Al and 2 Co (×2); C to 2 Al and 1 Co; C to 1 Co"}, "top": {"eV_against_the_top_on_the_structures_mesh": 0.0, "parting_C2–C3_Å": 2.13, "bonded": "C to 1 Al and 2 Co (×2); C to 2 Al and 1 Co; C to 1 Al and 1 Co"}, "after": {"eV_against_the_top_on_the_structures_mesh": -0.52, "parting_C2–C3_Å": 3.85, "bonded": "C to 1 Al and 2 Co (×2); C to 2 Al and 1 Co; C to 1 Al and 1 Co"}}, "at_the_top": {"bonds_to_the_slab_Å": {"C1–Co(s)": [1.87, 2.03], "C1–Al(s)": [2.08], "C2–Co(s)": [2.0], "C2–Al(s)": [2.19, 2.2], "C3–Co(s)": [1.97], "C3–Al(s)": [2.45], "C5–Co(s)": [1.81, 1.96], "C5–Al(s)": [2.19]}, "own_bonds_Å": {"C1–C2": 1.33, "C3–H4": 1.09, "C3–C5": 1.36}, "bader_charge_e": -2.47, "bader_charges_e": {"C1": -0.73, "C2": -0.77, "C3": -0.3, "H4": 0.12, "C5": -0.79}, "work_function_eV": {"clean": 5.0, "with_it": 4.85}, "d_band_centre_of_the_bonded_atoms_when_clean_eV": -0.72, "largest_move_of_a_slab_atom_Å": 0.23, "wavenumbers_cm-1": "270i 271 309 325 379 415 437 493 506 523 764 924 1304 1430 3124", "structure_Å": "C1 0.00 0.00 1.15; C2 0.17 1.31 1.34; C3 -1.28 2.84 1.63; H4 -1.60 2.44 2.59; C5 -0.97 4.08 1.16; Al(s) -1.40 0.84 -0.13; Co(s) -0.27 -1.41 -0.05; Co(s) 1.33 0.74 -0.19; Al(s) 0.58 3.02 0.04; Co(s) -2.10 3.14 -0.13; Co(s) -0.44 5.29 -0.08"}}, "doubts": ["Some of these results are doubtful; see the notes after them."], "notes_on_the_results": {"doubts": ["C2* had the program's warning on its electronic state: unconfirmed nonmagnetic state."]}, "run_times": ["a search for a fragment's poses with the learned potential PET-MAD (69 atoms): 401 s on 16 vCPUs (AMD EPYC).", "a search for a step's saddles with the learned potential PET-MAD (69 atoms): 302 s on 16 vCPUs (AMD EPYC).", "rev-vdW-DF2 search for a saddle and its ends in our DFT code, with the learned potential PET-MAD choosing the steps (69 atoms): 339 s on 16 vCPUs (AMD EPYC).", "rev-vdW-DF2 relaxation of a slab in our DFT code (64 atoms): 17 s on 16 vCPUs (AMD EPYC).", "rev-vdW-DF2 single point on a slab in our DFT code, with a search for lower electronic states, 3 runs (64 to 69 atoms): 11 to 482 s each on 16 vCPUs (AMD EPYC).", "r²SCAN+rVV10 single point on a slab in our DFT code, with a search for lower electronic states, 2 runs (64 to 69 atoms): 62 to 86 s each on 16 vCPUs (AMD EPYC).", "optB88-vdW single point on a slab in our DFT code, with a search for lower electronic states, 2 runs (64 to 69 atoms): 23 to 43 s each on 16 vCPUs (AMD EPYC).", "RPBE single point on a slab in our DFT code, with a search for lower electronic states, 2 runs (64 to 69 atoms): 15 to 32 s each on 16 vCPUs (AMD EPYC).", "searches for saddles and their ends with a learned potential, and not DFT (69 atoms): 21 s on one shared H100.", "rev-vdW-DF2 force constants of an adsorbate by finite differences in our DFT code (69 atoms): 314 s on 16 vCPUs (AMD EPYC)."]}